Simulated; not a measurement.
{"formula": "InGaF4", "space_group": "C2/c", "property": "electric field gradients and quadrupole couplings", "method": {"name": "r²SCAN", "program": "dft", "known_error": "In our tests on 74 crystals, 83 quadrupole couplings of various elements lay typically 10% from the measured ones, and within 25% four times in five, though small ones can be far off."}, "notes": ["The gradients are for atoms at rest. Vzz is the tensor's principal value of largest size. A coupling is the size of eQVzz/h, for the isotope's tabulated quadrupole moment Q (Stone, IAEA, INDC(NDS)-0833, 2021). A site's number counts its element's sites in the structure's order.", "Spin–orbit coupling is left out, which can move the gradients at and beside In. In our tests it moved some heavy elements' by next to nothing, and Bi's in Bi₂Se₃ by over half.", "The remaining notes are on the crystal's structure and ground state.", "The gap of a halide in r²SCAN is typically 25 to 35% too narrow, by our tests."], "values": {"sites": {"In": {"Vzz_1e21_V_per_m2": -4.71, "asymmetry": 0.27, "isotope": "115In", "quadrupole_coupling_size_MHz": 87.9, "highest_NQR_line_MHz": 14.6}, "Ga": {"Vzz_1e21_V_per_m2": -6.34, "asymmetry": 0.04, "Vzz_axis": "towards a neighbouring F", "isotope": "69Ga", "quadrupole_coupling_size_MHz": 26.2, "highest_NQR_line_MHz": 13.1}, "F1": {"Vzz_1e21_V_per_m2": 11.2, "asymmetry": 0.17}, "F2": {"Vzz_1e21_V_per_m2": 12.9, "asymmetry": 0.22}}}, "structure": {"cell": {"a": 13.333, "b": 5.036, "c": 5.349, "beta": 108.03}, "sites": [["In", "4e", 0, 0.2327, 0.25], ["Ga", "4c", 0.25, 0.25, 0], ["F", "8f", 0.1131, 0.3744, 0.9171], ["F", "8f", 0.2107, 0.0458, 0.6795]], "relaxed_in": "r²SCAN", "starting_structure": "a calculated one from the Open Quantum Materials Database"}, "ground_state": {"method": "r²SCAN", "program": "dft", "energy_above_hull_meV_per_atom": 0, "magnetic_order": "none"}, "notes_on_the_results": {"notes": ["Among the atoms of Ga, Vzz lies along 2 different directions.", "By Löwdin's projections, Ga's p orbital along the axis of Vzz holds 0.38 electrons, and the two across it 0.36 each on average. These counts move charge from anions to cations, so they compare only between sites with like neighbours, and to about 0.03 electron. In our tests an imbalance of under 0.2 electron followed the gradient poorly."]}, "run_times": {"this_property": ["r²SCAN single point with electric field gradients (12 atoms, 243 k-points): 10 s on 4 vCPUs (AMD EPYC).", "r²SCAN single point (12 atoms, 243 k-points): 21 s on 4 vCPUs (AMD EPYC).", "Together these used 2.1 vCPU-minutes."]}}